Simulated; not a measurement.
{"formula": "NaEuP2O7", "space_group": "P2_1/c", "property": "orbital make-up of the electronic states", "method": {"name": "r²SCAN, with Löwdin's projections of the states", "program": "our DFT code", "known_error": "In our tests on 61 crystals, our DFT code and VASP agreed within 0.05 eV on a centre and 1 point on a share nine times in ten, but another choice of orbitals often changes a share by 10 to 60% of itself, and typically moves a centre by 0.1 eV, or by 0.3 for an early metal's d and 0.7 for a metal's p."}, "notes": ["Our DFT code projects the states on free atoms' orbitals, made orthogonal by Löwdin's method, and our own script averages over energy, so counts and shares are approximate.", "A shell's centre is the mean energy of the middle 80% of its filled states, over all its element's atoms, and its marks are the means around their 10% and 90% points. Its count includes its share of the bonds, so a formally empty shell has one too.", "What a shell has below the lowest energy that is counted, as in the 2s bands of N, O and F, is left out, so its count can be short.", "Energies are from the valence-band top, and states are counted down to −12 eV. A shell may have gaps between its marks, so its centre is a mean and needn't be a level. Weight in a distant band can pull a mark far out, and the centre too.", "The shares of the highest filled and the lowest empty state are means over any states that are degenerate with them. Those within 0.3 eV can differ, since a flatter band nearby can outweigh that state.", "The rest of the states lies in shells that aren't named, such as most elements' outer s, or in no orbital, as between the atoms. Most metals' empty p shells aren't projected on, so their neighbours' counts and shares take in part of that weight.", "The d shell of Eu is wide enough to take in part of the neighbours' states, so its weight in the filled states can be too high.", "These states are calculated without spin–orbit coupling, which would split Eu 4f.", "The remaining notes are on the crystal's structure and ground state.", "r²SCAN puts Eu's filled 4f levels too high, which narrows the gap of a compound of divalent Eu or closes it, and its volume can be 5% too small. It also binds trivalent Eu too weakly, by about 0.6 eV for each Eu atom beyond its usual error, in our test against measurement.", "Beside the open 4f shell of trivalent Ce, Eu or Yb, the gap in r²SCAN usually opens at the 4f levels, and was 4 to 8 times too narrow in our tests on five oxides.", "r²SCAN can choose the wrong magnetic order, or give one to a crystal that really has none."], "caution": "The crystal's structure or ground state is in some doubt; see the notes after the results.", "structure": {"cell": {"a": 5.264, "b": 8.414, "c": 13.439, "beta": 111.34}, "sites": [["Na", "4e", 0.1399, 0.1124, 0.4228], ["Eu", "4e", 0.4594, 0.1961, 0.7324], ["P", "4e", 0.0809, 0.5022, 0.3186], ["P", "4e", 0.2302, 0.7434, 0.9686], ["O", "4e", 0.0425, 0.16, 0.5867], ["O", "4e", 0.1328, 0.1741, 0.8244], ["O", "4e", 0.1889, 0.5705, 0.4378], ["O", "4e", 0.2236, 0.0409, 0.2309], ["O", "4e", 0.2546, 0.575, 0.2606], ["O", "4e", 0.3094, 0.7381, 0.0881], ["O", "4e", 0.4459, 0.6782, 0.929]], "relaxed_in": "r²SCAN", "starting_structure": "a calculated one from the Materials Project"}, "values": {"filled_shells": {"Eu 5d": {"electrons_per_atom": 1.1, "centre_eV": -3.51, "lower_mark_eV": -6.1, "upper_mark_eV": -1.1}, "Eu 4f": {"electrons_per_atom": 6.2, "centre_eV": -0.96, "lower_mark_eV": -1.7, "upper_mark_eV": -0.4}, "P 3p": {"electrons_per_atom": 1.1, "centre_eV": -5.14, "lower_mark_eV": -8.4, "upper_mark_eV": -2.7}, "O 2p": {"electrons_per_atom": 5.0, "centre_eV": -2.73, "lower_mark_eV": -6.1, "upper_mark_eV": -0.6}}, "shares_within_0.3_eV_of_the_valence_band_top_percent": {"O 2p": 80, "Eu 4f": 17, "Eu 5d": 1, "the rest": 1}, "shares_within_0.3_eV_of_the_conduction_band_bottom_percent": {"Eu 4f": 85, "O 2p": 13, "the rest": 2}, "shares_of_the_highest_filled_state_percent": {"O 2p": 95, "Eu 4f": 4, "the rest": 1}, "shares_of_the_lowest_empty_state_percent": {"Eu 4f": 91, "O 2p": 7, "the rest": 2}}, "ground_state": {"method": "r²SCAN", "program": "our DFT code", "energy_above_hull_meV_per_atom": 0, "magnetic_order": "antiferromagnetic", "kind_of_order_is_decided_in_this_method": false}, "notes_on_the_results": {"notes": ["The remaining notes are on the crystal's structure and ground state.", "Its Eu has a moment of about 6 μB, which marks it as trivalent, or nearly so. The real trivalent ion has no moment in its ground state, since its orbital moment, which is left out here, cancels its spin. r²SCAN also puts its one empty majority-spin 4f level at or just above the Fermi level, which closes any real gap or makes it far too narrow.", "The magnetic order is undecided, since the lowest states are too close to rank with confidence."]}, "run_times": {"this_property": ["Our DFT code, r²SCAN single point with density of states (44 atoms, 72 k-points, 385-point k-mesh for the density of states, spin-polarised): 11 min on 16 vCPUs (AMD EPYC)."]}}